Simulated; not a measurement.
{"formula": "C10H26Co3N4O20P4", "space_group": "P-1", "property": "refractive index and optical absorption", "method": {"name": "r²SCAN+U+rVV10 by independent particles, moved to HSE06's gap, without excitons, local fields, phonons or spin–orbit coupling", "program": "dft", "known_error": "We have no test on magnets, and in our tests on 54 other crystals with direct gaps over 1.2 eV, it missed the refractive index measured below the gap by 3% on average."}, "notes": ["In a magnet one shift for all transitions is crude, and those within an ion's own shell, which colour many such crystals, are missing.", "The onsets share the error of HSE06's gap. In our tests on 44 magnetic insulators of 3d metals, HSE06 missed the measured gap, mostly an edge of absorption, by 0.7 eV on average, and was usually too wide.", "Coordinates of k are in the reciprocal axes of the conventional cell.", "The remaining notes are on the crystal's structure and ground state.", "In our tests on oxides, the gap in r²SCAN with a U missed measured ones by 0.5 eV on average, and was about as often too wide as too narrow.", "r²SCAN+U+rVV10 can choose the wrong magnetic order, or give one to a crystal that really has none."], "caution": "The crystal's structure or ground state is in some doubt; see the notes after the results.", "values": {"refractive_index_at_long_wavelengths": 1.67, "electronic_permittivity": 2.8, "refractive_index_at_589_nm": 1.69, "refractive_index_at_589_nm_by_polarisation": {"at 44° from c": 1.63, "at 42° from a": 1.71, "at 42° from b": 1.74}, "birefringence_at_long_wavelengths": 0.101, "birefringence_at_589_nm": 0.109, "abbe_number": 51, "onset_of_direct_absorption_at_1_per_μm_eV": 5.07, "onset_above_band_gap_eV": 0.27, "onset_of_direct_absorption_at_10_per_μm_eV": 6.13, "direct_absorption_at_589_nm_per_μm": 0, "efficiency_of_an_ideal_solar_cell_0.5_μm_thick_by_direct_absorption_percent": 0.0}, "structure": {"cell": {"a": 5.069, "b": 9.476, "c": 12.36, "alpha": 87.48, "beta": 87.8, "gamma": 77.99}, "sites": [["N", "2i", 0.1774, 0.5159, 0.7348], ["N", "2i", 0.3504, 0.3048, 0.666], ["H", "2i", 0.0307, 0.571, 0.3851], ["H", "2i", 0.0411, 0.3297, 0.1641], ["H", "2i", 0.1619, 0.5196, 0.0462], ["H", "2i", 0.1223, 0.2384, 0.914], ["H", "2i", 0.1861, 0.3421, 0.2912], ["H", "2i", 0.2334, 0.6725, 0.0141], ["H", "2i", 0.1964, 0.1156, 0.8295], ["H", "2i", 0.2862, 0.7395, 0.2441], ["H", "2i", 0.5079, 0.8523, 0.015], ["H", "2i", 0.4636, 0.8549, 0.7291], ["H", "2i", 0.534, 0.638, 0.4892], ["H", "2i", 0.3912, 0.821, 0.9012], ["H", "2i", 0.4926, 0.5285, 0.8411], ["Co", "1a", 0, 0, 0], ["Co", "2i", 0.3438, 0.1023, 0.595], ["C", "2i", -0.0016, 0.3431, 0.2508], ["C", "2i", 0.124, 0.7843, 0.7064], ["C", "2i", 0.1429, 0.4167, 0.665], ["C", "2i", 0.42, 0.465, 0.7835], ["C", "2i", 0.5257, 0.3346, 0.7403], ["P", "2i", 0.105, 0.0445, 0.2535], ["P", "2i", 0.1871, 0.7811, 0.5591], ["O", "2i", 0.0534, 0.0727, 0.7153], ["O", "2i", 0.072, 0.2264, 0.4928], ["O", "2i", 0.0881, 0.6186, 0.0258], ["O", "2i", 0.15, 0.0635, 0.1318], ["O", "2i", 0.2164, 0.1376, 0.9062], ["O", "2i", 0.3535, 0.8279, 0.9796], ["O", "2i", 0.3267, 0.9026, 0.5222], ["O", "2i", 0.3706, 0.7781, 0.7611], ["O", "2i", 0.3705, 0.0277, 0.3107], ["O", "2i", 0.3985, 0.6323, 0.5464]], "relaxed_in": "r²SCAN+U+rVV10 (U = 2.3 eV on Co)", "starting_structure": "a measured one from the Crystallography Open Database"}, "ground_state": {"method": "r²SCAN+U+rVV10", "program": "dft", "energy_above_hull_meV_per_atom": 175, "magnetic_order": "ferrimagnetic", "kind_of_order_is_decided_in_this_method": false}, "notes_on_the_results": {"notes": ["Every transition is moved up by 1.15 eV, which makes the least direct gap 4.83 eV, as in HSE06. The band gap in HSE06 is 4.80 eV, and without a phonon or the flip of a spin nothing is absorbed between the two.", "The transition across r²SCAN+U+rVV10's least direct gap, at a point near k = (0.33, 0.5, 0.25), is forbidden or nearly so: its Kane energy 2|p|²/m is under 0.01 eV. The first transition at that point whose mean Kane energy is 1 eV or more lies 1.49 eV higher.", "Some polarisation reaches 1 per μm at 5.03 eV, and at 5.71 eV all of them do, a spread of 0.68 eV. The first polarisation lies at 53° from a and the last at 42° from a, 72° apart. In between, the strongest absorption falls back to 1.0 per μm, at 5.30 eV.", "Up to 12 eV, the mean ε₂, smoothed by 0.1 eV, has a peak of 1.6 at 7.4 eV.", "The remaining notes are on the crystal's structure and ground state.", "The crystal's relaxation moved far from the starting structure.", "The magnetic order is undecided, since the lowest states are too close to rank with confidence."]}, "run_times": {"this_property": ["HSE06 single point with band energies (67 atoms, 12 k-points, bands at 5 k-points, spin-polarised): 1.8 min on 32 vCPUs (AMD EPYC).", "r²SCAN+U+rVV10 single point with independent-particle optics (67 atoms, 80 k-points, 20-point k-mesh for the optics, 304 bands, k·p interpolation between the k-points, spin-polarised): 3.3 min on 16 vCPUs (AMD EPYC).", "r²SCAN+U+rVV10 single point with independent-particle optics (67 atoms, 80 k-points, 1 k-point for the optics, 112 empty bands, spin-polarised): 5.7 min on 16 vCPUs (AMD EPYC).", "Together these used 3.4 vCPU-hours."]}}